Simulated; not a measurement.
{"formula": "K2BaThSe4", "space_group": "P2/m", "property": "refractive index and optical absorption", "method": {"name": "r²SCAN+rVV10 by independent particles, moved to HSE06's gap, without excitons, local fields, phonons or spin–orbit coupling", "program": "dft", "known_error": "In our tests on 54 crystals with direct gaps over 1.2 eV, it missed the refractive index measured below the gap by 3% on average, while Abbe numbers were about a quarter too high, and absorption near the edge was often only half the measured."}, "notes": ["The onsets share the error of HSE06's gap. In our tests on 150 semiconductors to which it gave 1 to 4 eV, HSE06 missed the measured gap by 0.3 eV on average, and was up to about 1 eV too narrow in ionic ones.", "The remaining notes are on the crystal's structure and ground state.", "The gap in r²SCAN+rVV10 is typically 20 to 30% too narrow, by our tests."], "caution": "Some of these results are doubtful; see the notes after them.", "structure": {"cell": {"a": 7.912, "b": 4.468, "c": 7.948, "beta": 108.8}, "sites": [["K", "1a", 0, 0, 0], ["K", "1e", 0.5, 0.5, 0], ["Ba", "1f", 0, 0.5, 0.5], ["Th", "1g", 0.5, 0, 0.5], ["Se", "2m", 0.2729, 0, 0.7201], ["Se", "2n", 0.2849, 0.5, 0.2857]], "relaxed_in": "r²SCAN+rVV10", "starting_structure": "a calculated one from the Alexandria database"}, "values": {"refractive_index_at_long_wavelengths": 2.21, "electronic_permittivity": 4.87, "refractive_index_at_589_nm": 2.35, "refractive_index_at_589_nm_by_polarisation": {"at 34° from c": 2.24, "along b": 2.38, "at 16° from a": 2.41}, "birefringence_at_long_wavelengths": 0.134, "birefringence_at_589_nm": 0.175, "abbe_number": null, "onset_of_direct_absorption_at_1_per_μm_eV": 3.4, "onset_above_band_gap_eV": 0.68, "onset_of_direct_absorption_at_10_per_μm_eV": 3.56, "direct_absorption_at_589_nm_per_μm": 0, "efficiency_of_an_ideal_solar_cell_0.5_μm_thick_by_direct_absorption_percent": 3.0}, "ground_state": {"method": "r²SCAN+rVV10", "program": "dft", "energy_above_hull_meV_per_atom": 29, "magnetic_order": "none"}, "notes_on_the_results": {"notes": ["Every transition is moved up by 0.41 eV, which makes the least direct gap 2.72 eV, as in HSE06. That is also its band gap.", "The transition across r²SCAN+rVV10's least direct gap, at Γ, is weak: its Kane energy 2|p|²/m is 0.04 eV, as a mean over polarisations. The first transition at that point whose mean Kane energy is 1 eV or more lies 0.83 eV higher.", "Direct absorption that is under 1 per μm, but can still matter in a thick piece, begins at the least direct gap of 2.72 eV.", "Some polarisation reaches 1 per μm at 2.93 eV, and at 3.48 eV all of them do, a spread of 0.55 eV. The first polarisation lies at 53° from a and the last along b, 90° apart. In between, the strongest absorption falls back to 0.97 per μm, at 3.32 eV.", "Up to 10 eV, the mean ε₂, smoothed by 0.1 eV, has peaks of 5.6 at 4.0 eV, 6.2 at 4.7 eV and 6.5 at 7.5 eV.", "The mean index rises by 0.1234 from 656 to 486 nm, for an Abbe number of 10.9, which doesn't count, since the crystal absorbs at or near those wavelengths.", "Sunlight (AM1.5G) offers 3.8 mA/cm² above the band gap of 2.72 eV, of which a film 500 nm thick on a mirror, with no reflection at its front, absorbs 1.4. With only the radiative loss of a perfect absorber with that gap, a film's efficiency would be 3.0%.", "Spin–orbit coupling, which is left out, narrows the least direct gap by 0.09 eV, and may move the onsets by as much."]}, "run_times": {"this_property": ["HSE06 single point with band energies (8 atoms, 45 k-points, bands at 8 k-points): 29 s on 16 vCPUs (Intel Xeon).", "r²SCAN+rVV10 single point with independent-particle optics (8 atoms, 60 k-points, 30-point k-mesh for the optics, 116 bands, k·p interpolation between the k-points): 67 s on 4 vCPUs (Intel Xeon).", "r²SCAN+rVV10 single point with independent-particle optics (8 atoms, 60 k-points, 1 k-point for the optics, 34 empty bands): 34 s on 4 vCPUs (Intel Xeon).", "Together these used 14 vCPU-minutes."]}}